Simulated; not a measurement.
{"formula": "RaIr4S8", "space_group": "C2/m", "property": "electric field gradients and quadrupole couplings", "method": {"name": "r²SCAN", "program": "dft", "known_error": "These runs use's own PAW data, which differ from the ground state's."}, "notes": ["The gradients are for atoms at rest. Vzz is the tensor's principal value of largest size. A coupling is the size of eQVzz/h, for the isotope's tabulated quadrupole moment Q (Stone, IAEA, INDC(NDS)-0833, 2021). A site's number counts its element's sites in the structure's order.", "Spin–orbit coupling is left out, which can move the gradients at and beside Ir. In our tests it moved some heavy elements' by next to nothing, and Bi's in Bi₂Se₃ by over half.", "We haven't compared a gradient at Ra with measurement, so the known error doesn't cover it.", "The remaining notes are on the crystal's structure and ground state.", "Nearly all the compounds of Ra from which the hull is built are copies of like elements' compounds, so a missing competing phase is likelier than usual."], "caution": "Some of these results are doubtful; see the notes after them.", "values": {"sites": {"Ra": {"Vzz_1e21_V_per_m2": 45.1, "asymmetry": 0.98}, "Ir1": {"Vzz_1e21_V_per_m2": 5.58, "asymmetry": 0.74, "Vzz_axis": "at 88° to its shortest bond (to S)", "isotope": "191Ir", "quadrupole_coupling_size_MHz": 110, "highest_NQR_line_MHz": 59.9}, "Ir2": {"Vzz_1e21_V_per_m2": 10.3, "asymmetry": 0.75, "Vzz_axis": "at 89° to its shortest bond (to S)", "isotope": "191Ir", "quadrupole_coupling_size_MHz": 203, "highest_NQR_line_MHz": 110}, "S1": {"Vzz_1e21_V_per_m2": -12.9, "asymmetry": 0.24, "isotope": "33S", "quadrupole_coupling_size_MHz": 21.7, "highest_NQR_line_MHz": 10.9}, "S2": {"Vzz_1e21_V_per_m2": -5.36, "asymmetry": 0.06, "isotope": "33S", "quadrupole_coupling_size_MHz": 8.99, "highest_NQR_line_MHz": 4.5}, "S3": {"Vzz_1e21_V_per_m2": -5.55, "asymmetry": 0.14, "isotope": "33S", "quadrupole_coupling_size_MHz": 9.32, "highest_NQR_line_MHz": 4.68}, "S4": {"Vzz_1e21_V_per_m2": 7.88, "asymmetry": 0.01, "isotope": "33S", "quadrupole_coupling_size_MHz": 13.2, "highest_NQR_line_MHz": 6.61}}}, "structure": {"cell": {"a": 15.448, "b": 3.649, "c": 11.074, "beta": 128.69}, "sites": [["Ra", "2a", 0, 0, 0], ["Ir", "4i", 0.133, 0, 0.4675], ["Ir", "4i", 0.3359, 0, 0.1825], ["S", "4i", 0.0476, 0, 0.758], ["S", "4i", 0.2937, 0, 0.9308], ["S", "4i", 0.3342, 0, 0.6473], ["S", "4i", 0.3936, 0, 0.4278]], "relaxed_in": "r²SCAN", "starting_structure": "a guess, made by putting other elements into another crystal's structure, with its cell estimated from like compounds, by learned potentials and a fit to DFT's volumes"}, "ground_state": {"method": "r²SCAN", "program": "dft", "energy_above_hull_meV_per_atom": 0, "magnetic_order": "none"}, "notes_on_the_results": {"notes": ["By Löwdin's projections in the DFT code, Ir1's d orbitals hold 7.80 electrons, and dxy + dx²−y² − (dxz + dyz)/2 − dz² is −0.08, with z along the axis of Vzz; Ir2's d orbitals hold 7.82 electrons, and dxy + dx²−y² − (dxz + dyz)/2 − dz² is −0.05, with z along the axis of Vzz. These counts move charge from anions to cations, so they compare only between sites with like neighbours, and to about 0.03 electron. A positive imbalance makes Vzz more positive, but uneven p orbitals, which aren't counted, often outweigh it.", "The gradient at Ir1 and Ir2 is less sure than the known error says.", "Where the asymmetry is near 1, Vzz's sign and axis say little.", "The remaining notes are on the crystal's structure and ground state.", "At its size, the gap in r²SCAN is typically 20 to 40% too narrow, by our tests, and can be under half the real one."]}, "run_times": {"this_property": ["r²SCAN single point with electric field gradients (13 atoms, 180 k-points): 27 s on 4 vCPUs (Intel Xeon).", "r²SCAN single point (13 atoms, 180 k-points): 70 s on 4 vCPUs (Intel Xeon).", "Together these used 6.5 vCPU-minutes."]}}